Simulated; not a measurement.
{"formula": "NiTiO3", "space_group": "R3c", "property": "electronic permittivity and Born charges", "method": {"name": "HSE06 perturbation theory, with the ions held, on the structure from r²SCAN+U (U = 2.4 eV on Ni and 1.4 eV on Ti), in its magnetic order", "program": "dft", "known_error": "In our tests of HSE06 on 15 magnetic insulators, beside four in which it gave no value or didn't finish, the electronic permittivity was typically 6% from the measured one, and no crystal's mean error was much over 10%, except in two compounds of Eu, whose values were 20 and 51% too high."}, "notes": ["The indices and the reflectance, at normal incidence, hold well below the gap and above the vibrations, and the polarisability is by Clausius and Mossotti's relation. A single permittivity is a mean over directions, and the single index and the reflectance follow from the mean electronic permittivity. The principal indices are listed lowest first, and the birefringence is their spread.", "Tensors have x along a and y in the plane of a and b, and a Born tensor is that of the atom at its site's listed position, with a row for each direction of the field.", "The structure's stability wasn't tested in HSE06.", "The remaining notes are on the crystal's structure and ground state.", "In our tests on oxides of divalent Mn or Ni, the gap in r²SCAN with a U was mostly too narrow, by up to 1.8 eV.", "r²SCAN+U can choose the wrong magnetic order, or give one to a crystal that really has none."], "caution": "The crystal's structure or ground state is in some doubt; see the notes after the results.", "structure": {"cell": {"a": 5.035, "c": 13.815}, "sites": [["Ni", "6a", 0, 0, 0], ["Ti", "6a", 0, 0, 0.2076], ["O", "18b", 0.0374, 0.3465, 0.2683]], "relaxed_in": "r²SCAN+U (U = 2.4 eV on Ni and 1.4 eV on Ti)", "starting_structure": "a calculated one from the Alexandria database"}, "values": {"electronic_permittivity": 5.19, "refractive_index": 2.28, "principal_refractive_indices": [2.187, 2.323, 2.323], "birefringence": 0.136, "reflectance_below_the_gap": 0.152, "electronic_polarisability_Å3_per_formula_unit": 7.03, "electronic_permittivity_tensor": [[5.39, 0, 0], [0, 5.39, 0], [0, 0, 4.78]], "born_charges_e": [{"site": "Ni", "mean": 2.04, "tensor": [[2.09, 0.25, 0], [-0.25, 2.09, 0], [0, 0, 1.92]]}, {"site": "Ti", "mean": 5.6, "tensor": [[5.96, 0.72, 0], [-0.72, 5.96, 0], [0, 0, 4.88]]}, {"site": "O", "mean": -2.55, "tensor": [[-1.9, 0.35, 0.48], [0.29, -3.47, -1.09], [0.43, -0.97, -2.27]]}]}, "ground_state": {"method": "r²SCAN+U", "program": "dft", "energy_above_hull_meV_per_atom": 10, "magnetic_order": "antiferromagnetic"}, "notes_on_the_results": {"notes": ["The remaining notes are on the crystal's structure and ground state.", "The crystal lies 10 meV per atom above another structure of this formula, a measured one (COD 9007389) in space group R-3."]}, "run_times": {"this_property": ["HSE06 single point (10 atoms, 3×3×3 k-mesh, spin-polarised): 13 s on 16 vCPUs (AMD EPYC).", "HSE06 DFPT permittivity and Born charges with their ground state (10 atoms, 3×3×3 k-mesh, spin-polarised): 3.6 min on 16 vCPUs (AMD EPYC).", "Together these used 62 vCPU-minutes."]}}